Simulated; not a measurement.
{"property": "adsorption energy", "adsorbate": "iPrOH", "adsorbate_name": "isopropanol", "adsorbate_formula": "C3H8O", "surface": "a free monolayer of h-BN", "series": ["Adsorption of water and the alcohols, ROH, on a free monolayer of h-BN, changing the group R", "Adsorption of iPrOH on layered materials, changing the material"], "definition": "The energy of the slab with one adsorbate, less those of the relaxed clean slab and the free adsorbate, so that a negative one means binding. It has no zero-point, thermal or spin–orbit term.", "method": "Plane-wave PAW DFT, with a dipole correction and Gaussian smearing of 0.01 eV, extrapolated to none. r²SCAN+rVV10 relaxed the slabs at a cutoff of 570 eV with the Γ point. rev-vdW-DF2, RPBE-D3, HSE06-D3 and ωB97M-V are self-consistent single points on those structures, at 510 eV (570 for ωB97M-V). D3 is the dftd3 library's, with zero damping for RPBE and Becke–Johnson damping for HSE06. The free adsorbate is in a box, at Γ, relaxed from a conformer that the learned potential OrbMol chose. The DFT code's cutoffs are the middle of a smooth edge, and its single points have its search for lower electronic states. The slab's runs have no spin, and that with the adsorbate was tested for a magnetic state.", "slab": "The sheet has the bulk crystal's lattice, and one atom is held so that it can't drift. Its cell has 25 B and 25 N, and one adsorbate on one side, which is 0.74 per nm².", "search": "The learned potential PET-MAD with D3 and another learned potential proposed poses from 240 starts and 48 further moves. DFT took a few steps in 10 trials, and went on to relax 4. The search was for the whole molecule, and didn't look for its reactions, whose products may lie much lower. Starts were put in contact, so a barrier may lie between the gas and a structure here.", "known_errors": "Against 9 measured energies of hydrocarbons, N₂ and CO on graphite or graphene, r²SCAN+rVV10 passed our check. It missed them by 0.01 eV on average (3% of their mean), and changes between like cases by 0.02 eV (7%). The other methods' errors in the energies were 6% in rev-vdW-DF2 and 6% in RPBE-D3. No other layered crystal was checked, so this case counts as unchecked. In 76 adsorptions of molecules on silicon and, less often, its oxide and nitride, mostly weak ones, the mean differences from our values corrected to CCSD(T) were 8% (0.05 eV) for r²SCAN+rVV10, 10% for rev-vdW-DF2, 12% for ωB97M-V, 15% for RPBE-D3 and 17% for HSE06-D3. In 70 random cases, two searches that were at least as thorough as this one differed by over 0.05 eV in five (by up to 1.2 eV, or about 50%), and in a sixth only one of them found a minimum with the molecule whole. So a lower structure is missed in a few per cent or more. In 25 cases, 1.3 to 2 times the area moved the energy by 0.02 eV on average (1%), and 0.19 at most. In 27 cases on nine crystalline faces, a slab half as thick again moved it by 0.01 eV on average (1%) and 0.08 at most, but on rutile TiO₂(110) the thickness moved it by up to 0.3 eV (12%).", "adsorption_energy_eV": {"r²SCAN+rVV10": -0.31, "rev-vdW-DF2": -0.29, "RPBE-D3": -0.27, "HSE06-D3": -0.3, "ωB97M-V": -0.35}, "agreement": "The 5 functionals agree on the sign. They span 0.08 eV, or 26% of r²SCAN+rVV10's value.", "in_r²SCAN+rVV10": {"geometry": {"about": "A bond here is a distance within 0.4 Å of the sum of two covalent radii, or 0.3 Å with H.", "binding": "No atom of it is within bonding distance of the surface, and it has no ordinary hydrogen bond.", "pair_that_comes_nearest_to_a_bond_ang": {"adsorbate O to surface B": 2.88}, "height_of_its_lowest_O_over_the_outermost_B_and_N_ang": 2.84, "largest_move_in_the_slab_but_for_H_ang": {"N": 0.03}, "shortest_distance_to_its_periodic_images_ang": 8.71}, "parts_of_the_energy_eV": {"straining_the_slab": 0.01, "straining_the_adsorbate": 0.0, "joining_the_two_in_those_shapes": -0.32}, "rVV10's_term_within_the_whole_eV": -0.2, "bader_charges_e": {"net_on_the_adsorbate's_atoms": 0.0}, "dipole_of_the_free_adsorbate_debye": 1.6, "shift_of_the_vacuum_level_on_adsorption_eV": -0.27, "other_relaxed_structures": [{"binding": "No atom of it is within bonding distance of the surface. It donates 1 hydrogen bond.", "energy_from_the_same_zero_eV": -0.31}], "structure": {"about": "In Å, from the slab's nearest atom, with z along the outward normal.", "cell_ang": [[12.503, 0.0, 0.0], [-6.251, 10.828, 0.0], [0.0, 0.0, 21.0]], "adsorbate": ["C -0.98 -0.34 3.74", "C -1.64 -1.70 3.84", "C -0.66 -2.84 3.60", "O -2.69 -1.70 2.87", "H -0.51 -0.23 2.76", "H -1.71 0.46 3.87", "H -0.20 -0.23 4.50", "H -2.08 -1.81 4.85", "H -1.17 -3.80 3.62", "H -0.18 -2.72 2.63", "H 0.11 -2.85 4.37", "H -3.07 -2.59 2.84"], "nearest_atoms_of_the_slab": ["N 0.00 0.00 0.00", "B -2.50 -1.44 0.01", "N -1.25 -2.17 -0.03", "B 0.00 -1.44 -0.01", "N -3.75 -2.17 0.00", "B -1.25 -3.61 0.00", "B -1.25 0.72 0.01", "N 1.25 -2.17 0.01", "N 0.00 -4.33 0.02", "B -3.75 -3.61 0.01", "B 1.25 -3.61 0.02", "N -2.50 0.00 0.00", "N -2.50 -4.33 0.03", "B 1.25 0.72 0.02", "B -5.00 -1.44 0.02", "N -1.25 2.17 0.03", "N -5.00 -4.33 0.03", "B -3.75 0.72 0.03"]}}, "orbital_levels_from_the_vacuum_eV": {"about": "A thin slab's edges differ from a thick crystal's, and may be those of either face. An empty level within 1.2 eV of the vacuum is left out.", "r²SCAN+rVV10": {"clean_slab_over_the_whole_zone": {"highest_filled": -6.03}, "free_adsorbate": {"highest_filled": -6.49}, "clean_slab_on_the_mesh": {"highest_filled": -6.44}, "with_the_adsorbate_on_the_mesh": {"highest_filled": -6.15, "shares_of_those_on_the_adsorbate": [0.01]}}, "HSE06": {"clean_slab_over_the_whole_zone": {"highest_filled": -6.57}, "free_adsorbate": {"highest_filled": -7.42}, "clean_slab_on_the_mesh": {"highest_filled": -7.0}, "with_the_adsorbate_on_the_mesh": {"highest_filled": -6.72, "shares_of_those_on_the_adsorbate": [0.0]}}}, "runs_below": "They are those on the slab with its adsorbate, and any that ran out of memory. The references' had like inputs, and are left out with their warnings. The first steps were stopped after six on purpose, which the DFT code can call a failure.", "run_times": ["relaxations with a learned potential, and not DFT (62 atoms): 22 s on one shared H100.", "search for poses with the learned potential PET-MAD-S 1.6.0 and D3 (62 atoms): 885 s on 16 vCPUs (AMD EPYC).", "r²SCAN+rVV10 first steps from several poses in the DFT code, 3 runs (62 atoms): 105 to 326 s each on 8 vCPUs (AMD EPYC, Intel Xeon).", "r²SCAN+rVV10 relaxation, 4 runs (62 atoms): 17 to 23 s each on 8 vCPUs (AMD EPYC).", "r²SCAN+rVV10 single point, 3 runs (62 atoms): 59 to 103 s each on 8 vCPUs (AMD EPYC).", "rev-vdW-DF2 and RPBE single points (62 atoms): 23 s on 8 vCPUs (Intel Xeon).", "HSE06 single point (62 atoms): 174 s on 8 vCPUs (Intel Xeon).", "ωB97M-V single point (62 atoms): 403 s on 8 vCPUs (Intel Xeon)."]}